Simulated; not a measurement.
{"material": "amorphous TiO₂", "defect": "interstitial O", "method": "These results are calculated by density functional theory, in the hybrid HSE06 unless a key names another functional. The film is modelled by 6 periodic cells, with no surface, which were chosen from 8 for a low energy and a wide gap. First the learned potential PET-MAD-S 1.6 quenched them from the melt at about 50 K/ps, with springs to keep hot anions from pairing. r²SCAN then aged each by keeping whichever of over 100 local disturbances lowered it, and r²SCAN+rVV10 relaxed it to zero stress. Plain r²SCAN then relaxed its atoms once more. Each site is a random hollow of a cell. The film only relaxes about the defect, and isn't melted or annealed with it. The search can move the defect by a bond or more, and to another place at each charge. Our plane-wave PAW DFT code relaxed each charge at fixed volume and spin, first in r²SCAN (500 eV) from distorted starts and from the neighbouring charges' structures, and then in HSE06 (450 eV) from the best of those, at Γ. Spin–orbit coupling and zero-point motion are left out. Charged cells have Kumagai and Oba's correction, and vertical levels that of Gake et al., both in our own code, with the film's dielectric constants from perturbation theory in r²SCAN, at Γ in one to three of its cells.", "known_error": "In our tests, mostly on vacancies, H and main-group guests in oxides and nitrides, a site's thermodynamic level in HSE06 moved by 0.05 eV in VASP at the same structures (root mean square), by 0.2 in a cell four times as large, and by 0.2 with 60% more starts, which moved a mean of six sites by 0.1. Most hardly moved, and a few by 1 eV or more. Those starts moved HSE06's vertical levels by 0.4 eV, and formation energies in both HSE06 and r²SCAN by 0.2, apart from two sites in Si₃N₄. Where we compared them, HSE06's gaps of such cells lay from about 1.5 eV under measured ones (SiO₂ and AlN) to about 1 over (Nb₂O₅), so whether a level near an edge is in a real film's gap isn't settled.", "check_against_measurements": "In HSE06, eleven vertical levels in amorphous oxides were 0.9 eV from measured absorption, photoemission and detrapping energies (root mean square), which misses our bar of 0.6, though an absorption also has the attraction that these leave out. The error in a change was 1.2 eV, against 2.1 for predicting none. HSE06's thermodynamic levels in two silicate glasses failed against redox potentials in melts: under 80% of pairs were in order, and changes were worse than predicting none. A melt compensates each charge and these cells don't, and the errors follow the defect's charge, by about 1 eV for each unit.", "definitions": "A level is the Fermi level at which two relaxed charges are equal in energy, whatever barrier lies between them. A vertical level keeps the atoms of its first charge, and has no attraction between electron and hole. Each method's edges are its own highest filled and lowest empty levels of the same cell with nothing added. They can be tail states, and they and the film's own traps can lie on the miscoordinated atoms that a fast quench leaves. U is the level at which a charge gains an electron less that at which it loses one. It is given only at sites where every carrier is on or beside the defect, so its mean needn't be the difference of the mean levels. A carrier counts as spread if under about half of it lies in a sphere of 15 atoms' volume. So small a cell can't hold a shallow, hydrogen-like state. A state with no unpaired electron is spin-restricted. Each method has its own state of each charge, which is the lowest that it found, except that one with a spread carrier has to be 0.7 eV lower to count, and one with a carrier trapped elsewhere 0.5 eV. Charges that weren't tried can be lower, as the film itself can trap further carriers. A bond is any contact within 0.45 Å of the covalent radii's sum that no third atom bridges at over 80°. Formation energies have the Fermi level at the method's own valence edge, and exchange atoms with O₂ molecules. They leave out what the glass itself gained, where undoing the defect shows a gain. An atom's spin or share is that in its Voronoi cell.", "charges_tried": ["+1", "0", "−1", "−2"], "site": "1 of 6", "place_angstrom": [8.73, 5.01, 9.17], "the_host_cells_atoms_by_number_of_bonds_in_r2scan": {"O": {"2": 14, "3": 55, "4": 3}, "Ti": {"4": 1, "5": 11, "6": 22, "7": 2}}, "structure_before_relaxing_made_from_the_r2scan_host": {"lattice_angstrom": [[10.664, 0.099, 0.021], [0.099, 10.546, 0.112], [0.021, 0.118, 11.075]], "positions_angstrom": {"O1": [8.8, 3.4, 10.56], "O2": [9.72, 7.33, 10.16], "O3": [4.75, 6.49, 8.78], "O4": [3.1, 1.81, 10.62], "O5": [5.94, 9.86, 2.09], "O6": [5.13, 2.06, 8.07], "O7": [6.82, 10.5, 8.27], "O8": [3.29, 4.92, 2.75], "O9": [7.16, 10.32, 5.16], "O10": [10.29, 5.09, 1.02], "O11": [1.79, 2.48, 8.04], "O12": [2.86, 7.14, 7.31], "O13": [4.77, 0.85, 5.67], "O14": [10.26, 10.37, 5.11], "O15": [7.7, 7.9, 4.35], "O16": [4.46, 7.49, 2.28], "O17": [3.17, 9.18, 0.49], "O18": [6.52, 1.99, 11.0], "O19": [8.03, 10.03, 11.21], "O20": [10.56, 7.24, 7.83], "O21": [1.97, 7.42, 9.89], "O22": [2.68, 9.36, 2.98], "O23": [3.44, 0.05, 8.22], "O24": [3.84, 6.53, 4.94], "O25": [1.55, 10.35, 9.68], "O26": [4.18, 1.03, 3.21], "O27": [5.15, 9.0, 4.48], "O28": [8.65, 10.0, 3.05], "O29": [1.54, 6.83, 1.8], "O30": [9.84, 3.79, 7.91], "O31": [1.67, 1.27, 3.7], "O32": [7.6, 3.96, 4.65], "O33": [9.68, 2.14, 3.57], "O34": [9.09, 7.87, 1.73], "O35": [2.23, 4.7, 11.14], "O36": [9.08, 6.11, 3.54], "O37": [8.79, 5.57, 6.03], "O38": [9.51, 9.46, 8.94], "O39": [1.17, 9.17, 7.6], "O40": [0.3, 9.16, 2.86], "O41": [4.83, 3.27, 4.34], "O42": [8.1, 3.45, 1.87], "O43": [4.47, 4.78, 6.66], "O44": [0.3, 9.07, 0.34], "O45": [8.47, 1.62, 6.17], "O46": [6.2, 7.94, 11.08], "O47": [2.41, 3.32, 5.16], "O48": [3.74, 4.14, 9.2], "O49": [6.92, 1.63, 3.42], "O50": [5.19, 10.28, 10.47], "O51": [0.47, 2.68, 10.43], "O52": [5.61, 3.86, 1.54], "O53": [7.49, 5.64, 0.33], "O54": [6.21, 4.44, 9.73], "O55": [10.56, 7.53, 4.98], "O56": [2.18, 8.62, 5.2], "O57": [6.32, 6.72, 5.97], "O58": [9.71, 1.13, 1.04], "O59": [5.24, 8.75, 7.02], "O60": [1.5, 4.92, 8.7], "O61": [6.12, 5.5, 3.34], "O62": [4.41, 6.05, 11.19], "O63": [0.78, 4.79, 3.56], "O64": [0.85, 3.05, 1.94], "O65": [8.29, 8.88, 6.92], "O66": [8.31, 1.38, 9.09], "O67": [10.45, 3.67, 5.52], "O68": [1.2, 5.61, 6.14], "O69": [10.38, 1.09, 7.86], "O70": [7.39, 6.85, 8.74], "O71": [2.15, 0.57, 5.9], "O72": [7.06, 3.81, 7.34], "Ti73": [9.82, 2.92, 1.1], "Ti74": [3.1, 5.91, 9.79], "Ti75": [6.64, 3.42, 3.13], "Ti76": [5.33, 3.8, 8.12], "Ti77": [3.32, 10.65, 10.24], "Ti78": [4.73, 5.55, 1.94], "Ti79": [8.93, 7.76, 8.34], "Ti80": [7.44, 5.97, 4.61], "Ti81": [0.98, 4.05, 7.27], "Ti82": [3.41, 1.68, 4.71], "Ti83": [3.72, 8.1, 3.95], "Ti84": [9.38, 8.11, 3.58], "Ti85": [5.81, 10.7, 3.7], "Ti86": [1.64, 8.59, 1.57], "Ti87": [0.62, 2.85, 3.87], "Ti88": [0.65, 8.61, 9.5], "Ti89": [4.6, 6.89, 6.95], "Ti90": [1.29, 10.05, 4.34], "Ti91": [9.83, 2.5, 9.2], "Ti92": [6.24, 6.41, 10.04], "Ti93": [1.54, 0.41, 7.6], "Ti94": [1.39, 4.95, 1.73], "Ti95": [1.28, 7.54, 6.52], "Ti96": [9.12, 6.42, 0.58], "Ti97": [3.77, 4.58, 4.9], "Ti98": [5.05, 0.29, 7.38], "Ti99": [10.35, 5.62, 4.93], "Ti100": [9.4, 9.91, 1.3], "Ti101": [5.06, 8.83, 0.93], "Ti102": [8.68, 0.77, 4.37], "Ti103": [2.23, 3.2, 9.84], "Ti104": [8.46, 3.6, 6.33], "Ti105": [6.75, 8.65, 5.86], "Ti106": [7.0, 3.58, 0.18], "Ti107": [6.84, 0.49, 10.09], "Ti108": [8.76, 10.77, 7.73], "O109": [8.73, 5.01, 9.17]}}, "gap_in_hse06_ev": 4.27, "gap_in_r2scan_ev": 3.01, "levels": [{"charges": "+1/0", "above_valence_edge_in_hse06_ev": 1.67, "below_conduction_edge_in_hse06_ev": 2.6, "above_valence_edge_in_r2scan_ev": 0.87}, {"charges": "0/−1", "above_valence_edge_in_hse06_ev": 3.06, "below_conduction_edge_in_hse06_ev": 1.21, "above_valence_edge_in_r2scan_ev": 2.11}, {"charges": "−1/−2", "above_valence_edge_in_hse06_ev": 1.58, "below_conduction_edge_in_hse06_ev": 2.69, "above_valence_edge_in_r2scan_ev": 0.9}, {"charges": "0/−2", "above_valence_edge_in_hse06_ev": 2.32, "below_conduction_edge_in_hse06_ev": 1.95, "above_valence_edge_in_r2scan_ev": 1.5}], "vertical_levels": [{"from_charge": "+1", "to_charge": "0", "above_valence_edge_in_hse06_ev": 3.94, "below_conduction_edge_in_hse06_ev": 0.33}, {"from_charge": "0", "to_charge": "+1", "above_valence_edge_in_hse06_ev": 0.03, "below_conduction_edge_in_hse06_ev": 4.24}, {"from_charge": "−1", "to_charge": "−2", "above_valence_edge_in_hse06_ev": 3.81, "below_conduction_edge_in_hse06_ev": 0.46}], "u_by_charge_in_hse06_ev": {"0": 1.39, "−1": -1.48}, "states_in_hse06": [{"charge": "+1", "unpaired_electrons": 1, "carriers": "on or beside the defect", "lowest_of_the_charges_tried_at_fermi_levels": "below 1.67 eV", "formation_energy_in_hse06_ev": -0.58, "formation_energy_in_r2scan_ev": -0.1, "correction_included_in_hse06_ev": 0.11, "bonds_of_the_added_O": "O at 1.29, Ti at 2.06 Å", "O_atoms_that_moved_over_1.2_angstrom_and_may_have_moved_the_defect": 1, "new_bonds_between_anions": ["O2–O109 at 1.29 Å"], "atoms_with_most_spin": [{"atom": "O109", "spin": 0.61}, {"atom": "O2", "spin": 0.39, "from_the_added_atom_angstrom": 1.3, "bonds": "O at 1.29, Ti at 2.05, Ti at 2.70 Å"}], "other_minima": [{"uncorrected_energy_over_this_in_hse06_ev": 0.05, "unpaired_electrons": 1}, {"uncorrected_energy_over_this_in_hse06_ev": 0.32, "unpaired_electrons": 1}], "unpaired_electrons_tried_in_either_method": [1, 3], "starts": {"HSE06": 3, "r²SCAN": 25}, "largest_force_ev_per_angstrom": 0.017, "relaxed_positions_of_atoms_that_moved_over_0.15_angstrom": {"O2": [9.53, 7.0, 10.19], "O20": [10.67, 7.39, 7.85], "O36": [8.99, 5.97, 3.45], "O42": [8.15, 3.65, 1.88], "O44": [0.25, 8.97, 0.24], "O53": [7.35, 5.65, 0.45], "O70": [7.22, 7.08, 8.79], "Ti88": [0.74, 8.72, 9.35], "Ti90": [1.31, 10.03, 4.18], "Ti96": [8.8, 5.93, 1.55], "O109": [9.4, 5.97, 9.43]}}, {"charge": "0", "unpaired_electrons": 0, "carriers": "on or beside the defect", "lowest_of_the_charges_tried_at_fermi_levels": "above 1.67 eV and below 2.32 eV", "formation_energy_in_hse06_ev": 1.08, "formation_energy_in_r2scan_ev": 0.77, "bonds_of_the_added_O": "Ti at 1.77, Ti at 1.85 Å", "O_atoms_that_moved_over_1.2_angstrom_and_may_have_moved_the_defect": 4, "new_bonds_between_anions": ["O35–O62 at 1.41 Å"], "other_minima": [{"uncorrected_energy_over_this_in_hse06_ev": 0.15, "unpaired_electrons": 0}, {"uncorrected_energy_over_this_in_hse06_ev": 0.17, "unpaired_electrons": 0}], "unpaired_electrons_tried_in_either_method": [0, 2], "starts": {"HSE06": 3, "r²SCAN": 28}, "largest_force_ev_per_angstrom": 0.022, "relaxed_positions_of_atoms_that_moved_over_0.15_angstrom": {"O3": [4.9, 6.45, 8.69], "O4": [3.18, 1.74, 10.45], "O5": [6.11, 9.3, 1.89], "O6": [5.0, 2.17, 7.95], "O7": [6.69, 10.62, 8.26], "O8": [3.48, 4.99, 2.81], "O10": [10.5, 5.1, 0.93], "O12": [2.81, 6.92, 7.47], "O13": [4.37, 0.85, 5.66], "O14": [10.02, 9.89, 5.06], "O15": [7.81, 7.91, 4.48], "O16": [4.19, 7.5, 2.38], "O20": [10.48, 7.4, 7.83], "O26": [4.77, 0.85, 2.97], "O27": [5.26, 8.99, 4.34], "O28": [8.46, 9.99, 3.04], "O29": [1.4, 6.91, 1.95], "O31": [2.08, 1.26, 3.66], "O33": [10.11, 1.77, 3.85], "O35": [2.53, 4.18, 11.46], "O40": [0.24, 9.33, 2.85], "O41": [5.06, 3.25, 4.15], "O42": [8.27, 3.45, 1.84], "O43": [4.58, 4.78, 6.56], "O46": [5.35, 6.91, 11.43], "O47": [2.68, 3.35, 4.89], "O49": [7.2, 1.58, 3.36], "O50": [5.18, 10.01, 10.48], "O52": [5.8, 4.0, 1.52], "O53": [7.71, 5.67, 0.21], "O55": [10.69, 7.44, 4.97], "O59": [5.12, 8.7, 6.92], "O61": [6.11, 5.68, 3.4], "O62": [2.9, 5.54, 11.32], "O65": [8.1, 8.84, 7.1], "O67": [10.63, 3.64, 5.52], "O68": [1.12, 5.58, 6.27], "O70": [7.19, 8.11, 9.7], "O71": [1.36, 0.57, 5.89], "O72": [7.04, 3.71, 7.24], "Ti74": [2.86, 6.09, 9.15], "Ti75": [6.84, 3.29, 3.07], "Ti78": [4.94, 5.7, 1.99], "Ti79": [8.69, 7.67, 8.53], "Ti82": [3.85, 1.74, 4.23], "Ti84": [9.44, 8.22, 3.67], "Ti85": [6.32, 10.35, 3.37], "Ti87": [0.91, 2.78, 3.89], "Ti92": [6.58, 6.46, 9.81], "Ti95": [1.14, 7.55, 6.6], "Ti96": [9.27, 6.46, 0.63], "Ti97": [3.95, 4.62, 4.72], "Ti98": [4.95, 0.43, 7.33], "Ti101": [4.92, 8.54, 0.84], "Ti102": [8.79, 0.69, 4.48], "Ti103": [2.32, 3.15, 9.7], "Ti108": [8.69, 10.7, 7.86], "O109": [7.83, 6.12, 8.5]}}, {"charge": "−1", "unpaired_electrons": 1, "carriers": "on or beside the defect", "formation_energy_in_hse06_ev": 4.14, "formation_energy_in_r2scan_ev": 2.88, "correction_included_in_hse06_ev": -0.04, "bonds_of_the_added_O": "Ti at 1.84, Ti at 1.99 Å", "O_atoms_that_moved_over_1.2_angstrom_and_may_have_moved_the_defect": 2, "atoms_with_most_spin": [{"atom": "O70", "spin": 0.56, "from_the_added_atom_angstrom": 2.0, "bonds": "Ti at 1.84, Ti at 2.00 Å"}, {"atom": "O109", "spin": 0.47}], "other_minima": [{"uncorrected_energy_over_this_in_hse06_ev": 0.05, "unpaired_electrons": 1}, {"uncorrected_energy_over_this_in_hse06_ev": 0.56, "unpaired_electrons": 1, "carriers": "some trapped elsewhere in the film"}], "unpaired_electrons_tried_in_either_method": [1], "starts": {"HSE06": 3, "r²SCAN": 28}, "largest_force_ev_per_angstrom": 0.043, "relaxed_positions_of_atoms_that_moved_over_0.15_angstrom": {"O5": [5.86, 9.94, 2.2], "O16": [4.32, 7.49, 2.35], "O31": [1.63, 1.36, 3.82], "O46": [6.13, 7.8, 11.49], "O47": [2.43, 3.37, 5.49], "O60": [1.47, 4.79, 8.57], "O70": [7.12, 8.09, 9.34], "Ti81": [1.03, 3.93, 7.13], "Ti92": [6.36, 6.58, 10.04], "Ti97": [3.75, 4.62, 5.08], "O109": [7.62, 6.31, 8.53]}}, {"charge": "−2", "unpaired_electrons": 0, "lowest_of_the_charges_tried_at_fermi_levels": "above 2.32 eV", "formation_energy_in_hse06_ev": 5.73, "formation_energy_in_r2scan_ev": 3.78, "correction_included_in_hse06_ev": -0.03, "bonds_of_the_added_O": "Ti at 1.77, Ti at 1.84 Å", "O_atoms_that_moved_over_1.2_angstrom_and_may_have_moved_the_defect": 2, "other_minima": [{"uncorrected_energy_over_this_in_hse06_ev": 0.08, "unpaired_electrons": 0}, {"uncorrected_energy_over_this_in_hse06_ev": 0.3, "unpaired_electrons": 0}], "unpaired_electrons_tried_in_either_method": [0, 2], "starts": {"HSE06": 3, "r²SCAN": 16}, "largest_force_ev_per_angstrom": 0.042, "relaxed_positions_of_atoms_that_moved_over_0.15_angstrom": {"O2": [9.86, 7.38, 10.15], "O3": [4.98, 6.49, 8.67], "O4": [3.21, 1.78, 10.51], "O6": [4.99, 2.2, 7.9], "O7": [6.75, 10.65, 8.23], "O12": [2.88, 6.94, 7.52], "O16": [4.21, 7.52, 2.33], "O20": [10.55, 7.42, 7.81], "O35": [2.21, 4.27, 11.37], "O41": [4.91, 3.25, 4.16], "O43": [4.58, 4.81, 6.53], "O46": [5.87, 7.33, 11.6], "O47": [2.54, 3.38, 4.91], "O50": [5.24, 10.09, 10.52], "O52": [5.7, 4.12, 1.41], "O53": [7.75, 5.64, 0.11], "O62": [3.84, 6.06, 11.08], "O70": [7.25, 8.2, 9.54], "Ti74": [3.02, 6.11, 9.28], "Ti76": [5.28, 3.93, 8.04], "Ti78": [4.68, 5.8, 1.5], "Ti79": [8.74, 7.71, 8.46], "Ti92": [6.63, 6.55, 9.78], "Ti96": [9.28, 6.44, 0.55], "Ti97": [3.87, 4.64, 4.56], "Ti98": [5.05, 0.46, 7.32], "O109": [7.91, 6.14, 8.51]}}]}